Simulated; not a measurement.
{"formula": "K4Ti2(PO4)F9", "space_group": "P2_1/c", "property": "band gap", "method": {"name": "HSE06, without phonons or spin–orbit coupling, but for the values that name the coupling", "program": "dft"}, "notes": ["Coordinates of k are in the reciprocal axes of the conventional cell."], "values": {"band_gap_eV": 4.99, "gap_type": "direct", "valence_top_at": "zone-boundary point k = (0.5, 0, 0)", "conduction_bottom_at": "zone-boundary point k = (0.5, 0, 0)", "least_direct_gap_eV": 4.99, "band_gap_with_spin_orbit_eV": 4.99}, "structure": {"cell": {"a": 5.808, "b": 10.949, "c": 20.094, "beta": 105.89}, "sites": [["K", "4e", 0.1237, 0.2417, 0.1376], ["K", "4e", 0.3404, 0.0456, 0.8302], ["K", "4e", 0.3589, 0.0419, 0.3499], ["K", "4e", 0.4589, 0.7256, 0.4854], ["Ti", "2a", 0, 0, 0], ["Ti", "2c", 0, 0, 0.5], ["Ti", "4e", 0.2845, 0.7466, 0.7559], ["P", "4e", 0.0432, 0.7473, 0.0927], ["O", "4e", 0.0682, 0.6656, 0.5338], ["O", "4e", 0.1201, 0.6195, 0.073], ["O", "4e", 0.2031, 0.2501, 0.3976], ["O", "4e", 0.2392, 0.7139, 0.6591], ["F", "4e", 0.0575, 0.632, 0.7655], ["F", "4e", 0.0575, 0.6303, 0.241], ["F", "4e", 0.1506, 0.5372, 0.4312], ["F", "4e", 0.175, 0.5773, 0.9454], ["F", "4e", 0.2603, 0.1004, 0.5424], ["F", "4e", 0.2916, 0.0529, 0.0601], ["F", "4e", 0.3407, 0.7242, 0.3525], ["F", "4e", 0.4736, 0.127, 0.7211], ["F", "4e", 0.4735, 0.1373, 0.2404]], "relaxed_in": "r²SCAN", "starting_structure": "a measured one from the Crystallography Open Database"}, "ground_state": {"method": "r²SCAN", "program": "dft", "energy_above_hull_meV_per_atom": 0, "band_gap_eV": 3.63, "magnetic_order": "none"}, "notes_on_the_results": {"notes": ["Spin–orbit coupling doesn't change the gap in r²SCAN on this structure, and so is taken not to change HSE06's."], "on_the_method": {"known_error": "In our tests on 35 oxides of early transition metals to which it gave over 4 eV, HSE06's gap was always wider than the measured one, mostly an edge of absorption, by 1.0 eV on average."}}, "run_times": {"this_property": ["HSE06 single point with band energies (80 atoms, 6 k-points, bands at 1 k-point): 1.7 min on 32 vCPUs (Intel Xeon).", "r²SCAN+SOC single point with band energies (80 atoms, 8 k-points, with a search for the band edges over many further k-points): 2.2 min on 16 vCPUs (Intel Xeon).", "Together these used 90 vCPU-minutes.", "Of these, the runs added for a study of the band edges with spin–orbit coupling (methods run: r²SCAN+SOC) used 35 vCPU-minutes.", "A calculation may also rest on runs that weren't added for it."]}}